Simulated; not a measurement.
{"formula": "MgHf2Cu2", "space_group": "P4/mbm", "property": "optical response and colour of a metal", "method": {"name": "r²SCAN", "program": "dft", "known_error": "In our tests on 21 metals, its reflectance near 633 nm missed the measured one by 4 percentage points in the median, but by 19 to 28 in copper, TiN and AuAl₂, and in an earlier test by 38 in VN."}, "notes": ["The spectrum is that of independent particles, without local fields or spin–orbit coupling. The free electrons' damping isn't calculated, but taken as 0.1 eV. The transitions between bands are smeared by 0.1 eV, and their lifetimes, which would smooth peaks and dips, are left out.", "A reflectance is a flat surface's at normal incidence, and the colour is that of its mirror reflection in daylight. They and ε are means over polarisations. The film is free-standing and has that mean ε, and the sunlight is AM1.5G. The sphere is far smaller than the wavelength, and a value for a range is a mean over photon energy.", "r²SCAN puts the filled d bands of Cu too high, so any transitions from them begin too low, in a true metal by some tenths of an eV.", "The lowest plasmon is taken as the first energy at which ε₁ rises through zero with an ε₂ under 2, or under 5 if that zero is sharp. The strongest peak of energy loss can lie far higher. Over 8 eV ε₁ often grazes zero, so the plasmon can be many eV wide, and another zero could have counted. Its energy hasn't been tested against measurement."], "structure": {"cell": {"a": 7.17, "c": 3.409}, "sites": [["Mg", "2a", 0, 0, 0], ["Hf", "4h", 0.1673, 0.6673, 0.5], ["Cu", "4g", 0.3743, 0.8743, 0]], "relaxed_in": "r²SCAN", "starting_structure": "a calculated one from the Alexandria database"}, "values": {"unscreened_plasma_energy_of_free_electrons_eV": 3.19, "least_unscreened_plasma_energy_over_polarisations_eV": 2.39, "polarisation_of_plasmon_and_onset": "along c", "lowest_plasmon_eV": 15.37, "interband_onset_eV": null, "reflectance_percent": {"450 nm": 54, "550 nm": 55, "633 nm": 59, "650 nm": 60}, "permittivity_at_633_nm": {"ε1": -4.6, "ε2": 20}, "interband_ε2": {"0.5 eV": 45, "0.75 eV": 52, "1 eV": 50, "1.25 eV": 34, "1.5 eV": 25, "2 eV": 20, "3 eV": 11, "5 eV": 6.2}, "plasmonic_quality_−ε1/ε2_at_633_nm": 0.22, "colour_CIELAB": {"L*": 79, "a*": 2, "b*": 2, "C*": 3}, "sunlight_absorbed_by_an_opaque_piece_percent": 40, "daylight_through_a_10_nm_film_percent": 25, "width_of_hyperbolic_range_eV": 0.0, "absorption_of_a_small_sphere_in_water_um2_per_um3": {"400 to 700 nm": 19, "700 to 1350 nm": 4.6}, "mean_interband_ε2_from_800_to_2500_nm": 41}, "ground_state": {"method": "r²SCAN", "program": "dft", "energy_above_hull_meV_per_atom": 37, "magnetic_order": "none"}, "notes_on_the_results": {"notes": ["The free electrons' plasma energy is 3.19 eV (2.4 across c and 4.4 along c). The plasmon is given for light polarised along c, where the crystal conducts best. That polarisation's ε₁ first rises through zero at 0.65 eV, but with an ε₂ of 36 that is too damped to count as a plasmon. The lowest zero that is sharp, or has little loss, is the plasmon at 15.37 eV.", "Up to 8 eV, the mean ε₂ of the transitions between bands has local peaks of 54 at 0.9 eV and 7.3 at 7.0 eV. For light polarised along c, the ε₂ of the transitions between bands is already over 1 at 0.3 eV, the lowest energy that is looked at, so no onset is given. A clear window, in which it stays under 1 just above the plasmon, is looked for only where the plasmon lies under 5 eV.", "At 633 nm, depending on the polarisation, it reflects 60% across c and 58% along c, a contrast of 2 points.", "The absorption of a small sphere of it in water has no strong, clear peak between 0.5 and 5 eV, but rises to 58 μm² per μm³ by 5 eV. The sphere's plasmon needs ε₁ near −3.5 and a small ε₂.", "From 6.43 eV to 7.05 eV, ε₁ is negative for one polarisation and positive for another, and that is the widest of several such stretches. But to count as hyperbolic it has to be larger in size than ε₂ in both, and no such range is 0.05 eV wide. Within that stretch it comes nearest at 6.63 eV, where ε is 1.1 + 6.0i across c and −1.4 + 8.0i along c."]}, "run_times": {"this_property": ["r²SCAN single point with independent-particle optics (10 atoms, 350 k-points, 175-point k-mesh for the optics, 174 bands, k·p interpolation between the k-points): 2.8 min on 4 vCPUs (Intel Xeon)."]}}